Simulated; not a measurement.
{"formula": "C16H12N2O8", "space_group": "P-1", "property": "point defect", "of": {"defect": "F on O's site", "site": ["O", "2i", 0.3112, 0.172, 0.7237]}, "method": {"name": "HSE06 supercell at one k-point, with the atoms held where r²SCAN+rVV10 left them after a search in PBEsol, and corrected for its size", "program": "VASP 6.6.1, with our DFT code for the band gap and the permittivities, and pydefect 0.10.1 for the correction"}, "notes": ["Charges from +1 to −1 were calculated, in a supercell of 152 atoms whose images lie 10.2 Å apart. There, at one mean-value k-point, away from Γ, VASP relaxed twelve defect structures with PBEsol, and then, with r²SCAN+rVV10, the best at each charge that the defect held. A relaxation stops, often at its first step in the second functional, once it is predicted to gain under 4 meV more in the first or 8 meV in the second, and that gain is counted. One that runs out of steps may have up to 50 meV left. The size correction (after Kumagai and Oba) uses a static permittivity of 2.9 to 4.4 by axis. Of three sites it is on the one that is lowest at a charge of +1, by 0.16 and 0.57 eV in PBEsol. Its other charges were started only there, and on another site its levels may differ. Of the eight sites that O has, only three were calculated.", "Only the nearest neighbours are listed, so longer bonds may be left out.", "The remaining notes are on the crystal's structure and ground state.", "In a crystal of molecules, the gap in r²SCAN+rVV10 was typically 35 to 45% narrower than by G₀W₀ in our tests."], "caution": "Some of these results are doubtful; see the notes after them.", "structure": {"cell": {"a": 8.009, "b": 9.905, "c": 10.643, "alpha": 109.5, "beta": 95.32, "gamma": 111.68}, "sites": [["C", "2i", 0.0116, 0.2828, 0.444], ["C", "2i", 0.0396, 0.1712, 0.6302], ["C", "2i", 0.0665, 0.7506, 0.7943], ["C", "2i", 0.0426, 0.8982, 0.2849], ["C", "2i", 0.0543, 0.7821, 0.4536], ["C", "2i", 0.1078, 0.7974, 0.6879], ["C", "2i", 0.0997, 0.3767, 0.2259], ["C", "2i", 0.139, 0.4185, 0.1068], ["C", "2i", 0.1739, 0.4163, 0.4631], ["C", "2i", 0.2208, 0.4602, 0.3558], ["C", "2i", 0.2228, 0.922, 0.2784], ["C", "2i", 0.2365, 0.8097, 0.4455], ["C", "2i", 0.3068, 0.1416, 0.0555], ["C", "2i", 0.3188, 0.875, 0.3579], ["C", "2i", 0.3169, 0.9986, 0.1908], ["C", "2i", 0.343, 0.5871, 0.0243], ["H", "2i", 0.0346, 0.0654, 0.7749], ["H", "2i", 0.1632, 0.8132, 0.8945], ["H", "2i", 0.2358, 0.8995, 0.7074], ["H", "2i", 0.198, 0.155, -0.0012], ["H", "2i", 0.2393, 0.6222, 0.9903], ["H", "2i", 0.3157, 0.7778, 0.5093], ["H", "2i", 0.3504, 0.5604, 0.3751], ["H", "2i", 0.3689, 0.0774, 0.9861], ["H", "2i", 0.343, 0.4882, 0.9393], ["H", "2i", 0.4144, 0.2565, 0.1268], ["H", "2i", 0.4579, 0.8895, 0.3511], ["H", "2i", 0.4789, 0.686, 0.0662], ["O", "2i", 0.0338, 0.3457, 0.993], ["O", "2i", 0.2169, 0.0548, 0.1336], ["O", "2i", 0.2496, 0.5005, 0.6999], ["O", "2i", 0.3112, 0.172, 0.7237], ["O", "2i", 0.2967, 0.2162, 0.5384], ["O", "2i", 0.3016, 0.5416, 0.1375], ["O", "2i", 0.4467, 0.6262, 0.6071], ["O", "2i", 0.4685, 0.0099, 0.1737], ["N", "2i", 0.2288, 0.1885, 0.6306], ["N", "2i", 0.2994, 0.5207, 0.5994]], "relaxed_in": "r²SCAN+rVV10", "starting_structure": "a measured one from the Crystallography Open Database"}, "values": {"host_band_gap_eV": 3.24, "stable_charges": [1, 0, -1], "transition_levels": [{"charges": "+1/0", "above_valence_band_eV": 0.77, "below_conduction_band_eV": 2.47}, {"charges": "0/-1", "above_valence_band_eV": 3.14, "below_conduction_band_eV": 0.1}]}, "ground_state": {"method": "r²SCAN+rVV10", "program": "our DFT code", "energy_above_hull_meV_per_atom": 406, "magnetic_order": "none"}, "notes_on_the_results": {"notes": ["VASP then ran HSE06 on three of the defect's structures and on the perfect cell, with the atoms held. Those are the states that were stable in r²SCAN or might become so, and the hybrid hasn't tested any other charge. The valence-band top is the perfect cell's highest level, moved by r²SCAN's step from its k-point to the true top, and the gap of 3.2 eV is HSE06's by our DFT code.", "As the Fermi level rises through the gap, the defect's charge goes from +1 to 0, then −1. (+1/0) lies 0.77 eV above the valence-band top and 2.47 eV below the conduction-band bottom. (0/−1) lies 3.14 eV above the valence-band top and 0.10 eV below the conduction-band bottom.", "Counting from the valence-band top, the study from r²SCAN+rVV10's energies, in the same gap, has (+1/0) at 0.85 eV; (0/−1) at 2.83 eV.", "At a charge of +1, it has 1 N at 1.45 Å, where O had 1 N at 1.23 Å. At a charge of 0, with one unpaired electron and 57% of the atoms' spin on one N and one O, it has 1 N at 1.49 Å, where O had 1 N at 1.23 Å. At a charge of −1, it has 1 N at 1.87 Å and 4 H at 1.97 to 2.14 Å, where O had 1 N at 1.23 Å and 2 H at 2.29 Å, and lies 0.5 Å off the site.", "At a charge of +1, HSE06 leaves a force of 1.1 eV/Å, net of any in the perfect cell, on an atom, so that state might gain up to some tenths of an eV by relaxing.", "The level (0/−1) lies so near the conduction-band bottom that the charge −1 may not be stable. HSE06 often makes so wide a gap too narrow, by a few tenths of an eV or, in the widest, by over 2 eV, so levels may lie further from one edge or both than is given, and one just inside the true gap may be missed.", "The remaining notes are on the crystal's structure and ground state.", "Its volume ends 5% smaller than in the measured structure from which it began. The calculation leaves out thermal and zero-point expansion."], "on_the_method": {"known_error": "Twenty donors' levels were 0.13 eV from measured ones on average, but the eight deeper than 0.1 eV were 0.3 off and the worst 1.2."}}, "run_times": {"this_property": ["Our DFT code, r²SCAN single point, 2 runs (76 atoms): 18 s (18 k-points) and 54 s (60 k-points) on 16 vCPUs (Intel Xeon).", "Our DFT code, r²SCAN single point with band energies, 3 runs (76 atoms): from 26 s (36 k-points, bands at 4 k-points) to 76 s (18 k-points, bands at 70 k-points) on 16 vCPUs (Intel Xeon), summing to 2.5 min.", "Our DFT code, HSE06 single point with band energies (76 atoms, 12 k-points, bands at 4 k-points): 7.5 min on 32 vCPUs (Intel Xeon).", "Our DFT code, r²SCAN DFPT Γ-point phonons, permittivity and Born charges with their ground state (76 atoms, 36 k-points, further k-points of its own for the field's response): 13 min on 16 vCPUs (Intel Xeon).", "pydefect, finite-size charge corrections, 13 runs: 2 to 4 s each on 4 vCPUs, summing to 33 s.", "Its runs, timed or not, include those on the perfect crystal, and the semilocal search for the defect's structures."]}}